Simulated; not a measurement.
{"material": "amorphous Sn₇₉Si₁₄Ga₇ oxide", "family": "amorphous oxide semiconductors", "design": {"base": "Sn", "second": "Si", "second_percent": 14, "third": "Ga", "third_percent": 7, "fourth": null, "fourth_percent": 0}, "nominal_atomic_percent": {"Ga": 2.36, "O": 66.27, "Si": 4.72, "Sn": 26.64}, "method": "One cell of this glass, which learned potentials quenched from the melt and DFT then relaxed. One cell's values scatter about the glass's. Springs kept the hot anions from pairing. So fast a quench leaves more disorder than a real glass has, and the composition may really crystallise or unmix. VASP then calculated the cells in r²SCAN+rVV10 at one k-point, without spin. A cell counts as relaxed if no force is over 0.15 eV/Å. A learned potential proposes how the ions follow a strain or a field, and directions in which it slides are pinned. That can leave one cell's modulus a fifth too high. The moduli are Voigt's averages, an upper bound. Neighbours are counted within 1.32 times the cation's usual distance to its three nearest anions, and their means are over the cations. The mean bond length averages each kind of bond's median. The formation energy is from the elements' crystals and molecules, whose runs had their own cutoff and k-meshes, with no correction. The electrons' responses are plain r²SCAN's. ε∞ is from our DFT code, by perturbation theory on a 3×3×3 mesh, with the cells as VASP had relaxed them. The ions' part of κ is VASP's, with Born charges from a finite field at one k-point. The spectrum is VASP's, of independent electrons on a 3×3×3 mesh, with the empty bands raised by HSE06's shift. Tauc's line is fitted where α is 30,000 to 200,000 per cm, and no gap is given where it ends well below the cells' lowest transitions. The index is at 633 nm, from our DFT code's ε∞, with that spectrum's dispersion.", "check_against_measurements": {"summary": "Against measurements on dense films and bulk glasses of oxides and oxynitrides, this method's mean error, and its root-mean-square error in a change, were: density 1% low and 5% (45 cases); Young's modulus 18% low and 21% (29 cases); index 1% high and 3% (34 cases); dielectric constant κ 3% low and 37% (76 cases); Tauc gap 13% low and 23% (31 cases, and 1 with no value). Over amorphous materials of all sorts, they were 1% high and 2% for 50 bond lengths, and 1% high and 13% for 53 coordination numbers. No formation energy or thermal conductivity was compared. Those cases had ε∞ from VASP's finite field at one k-point, so the index and κ with our DFT code's ε∞ haven't been compared with measurements.", "properties": {"density": {"bar": "met", "least_change_taken_as_resolved": "12%"}, "Young's modulus": {"bar": "missed, with an error in a change of 21% (23% among films), against a bar of 11% and 64% for predicting no change", "least_change_taken_as_resolved": "26%"}, "refractive index": {"bar": "missed, with an error in a change of 4.1% among films, against a bar of 3.5% and 19% for predicting no change", "least_change_taken_as_resolved": "7%"}, "dielectric constant κ": {"bar": "missed, with an error in a change of 37% (45% among films), against a bar of 15% and 90% for predicting no change", "least_change_taken_as_resolved": "57%"}, "mean bond length": {"bar": "missed, with an error in a change of 2.7% among films, against a bar of 2% and 22% for predicting no change", "least_change_taken_as_resolved": "4%"}, "mean coordination number": {"bar": "missed, with an error in a change of 13% (15% among films), against a bar of 10% and 69% for predicting no change", "least_change_taken_as_resolved": "17%"}}}, "atoms_in_the_cell": {"Ga": 2, "O": 67, "Si": 5, "Sn": 27}, "density_g_per_cm3": 5.839, "youngs_modulus_gpa": 108.114, "mean_coordination": 5.529, "mean_bond_length_angstrom": 2.013, "formation_energy_ev_per_atom": -1.905, "static_dielectric_constant": 14.963, "refractive_index": 2.019, "bulk_modulus_gpa": 90.41, "shear_modulus_gpa": 41.56, "electronic_dielectric_constant": 3.907, "hse06_gap_between_levels_at_gamma_ev": 2.531, "failures": [], "structure_from_the_learned_potential": {"cubic_cell_side_angstrom": 10.919, "positions_angstrom": {"Ga": [[4.655, 1.182, 5.889], [9.628, 7.724, 8.704]], "O": [[6.292, 2.543, 10.871], [4.632, 6.363, 3.213], [8.487, 3.791, 9.766], [3.351, 8.664, 6.223], [6.297, 1.646, 2.368], [3.547, 6.648, 0.861], [0.066, 7.828, 10.376], [0.947, 2.604, 0.454], [2.266, 6.316, 5.012], [6.218, 1.908, 5.384], [8.674, 2.443, 2.65], [9.831, 5.88, 8.915], [1.057, 0.414, 6.776], [7.747, 10.096, 9.764], [0.453, 10.454, 0.49], [1.873, 8.348, 1.274], [10.854, 5.397, 6.582], [2.582, 4.327, 2.473], [10.194, 9.409, 5.662], [4.807, 3.457, 8.432], [6.474, 5.668, 9.116], [0.248, 3.31, 8.518], [7.231, 1.786, 8.145], [4.576, 5.214, 6.338], [7.035, 6.393, 5.269], [9.674, 6.182, 4.5], [0.991, 6.278, 2.634], [2.424, 1.664, 8.841], [3.189, 0.241, 0.358], [5.032, 4.164, 1.575], [7.088, 4.92, 3.239], [4.734, 0.121, 7.461], [9.075, 1.239, 0.371], [6.8, 7.54, 1.952], [8.308, 7.547, 10.079], [9.039, 10.898, 3.684], [5.658, 8.974, 5.037], [7.803, 10.219, 6.886], [7.152, 5.155, 0.702], [9.517, 1.395, 5.88], [6.144, 8.211, 7.946], [8.981, 9.546, 1.071], [1.546, 5.489, 10.451], [1.486, 7.061, 8.213], [3.407, 8.844, 3.54], [10.742, 8.818, 3.249], [9.989, 1.047, 8.864], [5.625, 7.667, 10.507], [7.511, 4.207, 7.178], [8.249, 8.49, 4.223], [10.109, 4.356, 0.497], [3.484, 2.594, 6.372], [2.94, 9.031, 9.261], [0.841, 3.151, 5.395], [8.909, 3.689, 5.11], [10.199, 9.443, 8.55], [3.848, 0.024, 4.817], [2.458, 4.56, 7.525], [6.461, 10.365, 1.354], [9.406, 6.765, 1.574], [3.599, 1.963, 2.031], [8.675, 7.348, 7.076], [4.059, 6.662, 8.613], [0.644, 1.117, 3.103], [5.231, 0.086, 9.905], [10.905, 4.02, 3.118], [4.564, 3.554, 4.043]], "Si": [[4.077, 9.35, 4.928], [3.912, 3.469, 2.573], [5.619, 7.025, 8.943], [3.935, 3.943, 7.207], [9.614, 9.449, 4.187]], "Sn": [[8.089, 0.547, 2.063], [2.765, 7.193, 2.777], [2.992, 6.888, 6.876], [0.968, 4.566, 1.363], [10.107, 10.78, 7.039], [2.182, 7.529, 10.288], [7.037, 3.428, 1.783], [1.624, 0.958, 1.415], [6.649, 3.61, 9.072], [7.838, 2.411, 6.271], [5.529, 5.202, 4.564], [10.782, 8.393, 1.364], [8.22, 6.689, 3.224], [10.12, 2.657, 10.167], [5.085, 0.988, 0.82], [3.338, 10.905, 9.123], [5.423, 6.203, 1.249], [0.619, 5.227, 4.616], [0.763, 5.22, 8.511], [8.834, 5.707, 10.69], [7.173, 8.392, 6.131], [1.496, 2.265, 7.136], [9.728, 10.525, 10.236], [8.835, 5.473, 6.262], [7.182, 8.782, 0.324], [6.532, 10.81, 8.347], [10.293, 2.347, 4.084]]}}, "structure_relaxed_by_dft": {"cubic_cell_side_angstrom": 10.903, "positions_angstrom": {"Ga": [[4.649, 1.199, 5.853], [9.613, 7.708, 8.689]], "O": [[6.266, 2.535, 10.859], [4.632, 6.354, 3.214], [8.463, 3.773, 9.769], [3.346, 8.668, 6.206], [6.285, 1.639, 2.38], [3.541, 6.615, 0.851], [0.061, 7.79, 10.357], [0.942, 2.583, 0.466], [2.256, 6.303, 5.004], [6.226, 1.928, 5.361], [8.677, 2.435, 2.639], [9.802, 5.854, 8.893], [1.101, 0.404, 6.774], [7.734, 10.073, 9.743], [0.441, 10.44, 0.497], [1.882, 8.343, 1.256], [10.835, 5.38, 6.574], [2.578, 4.327, 2.484], [10.206, 9.399, 5.66], [4.794, 3.454, 8.424], [6.442, 5.659, 9.108], [0.238, 3.298, 8.506], [7.208, 1.781, 8.133], [4.56, 5.226, 6.333], [7.023, 6.389, 5.271], [9.665, 6.172, 4.493], [0.982, 6.279, 2.61], [2.426, 1.683, 8.841], [3.188, 0.219, 0.358], [5.027, 4.156, 1.584], [7.088, 4.902, 3.241], [4.722, 0.127, 7.43], [9.036, 1.234, 0.366], [6.79, 7.527, 1.954], [8.282, 7.533, 10.061], [9.028, 10.888, 3.692], [5.653, 8.967, 5.018], [7.8, 10.205, 6.865], [7.137, 5.143, 0.698], [9.525, 1.395, 5.892], [6.126, 8.207, 7.927], [8.96, 9.522, 1.081], [1.551, 5.466, 10.428], [1.459, 7.061, 8.187], [3.401, 8.833, 3.516], [10.736, 8.808, 3.242], [9.982, 1.044, 8.852], [5.602, 7.67, 10.493], [7.498, 4.205, 7.173], [8.246, 8.48, 4.221], [10.099, 4.353, 0.493], [3.475, 2.6, 6.358], [2.886, 9.035, 9.222], [0.853, 3.146, 5.384], [8.903, 3.685, 5.103], [10.195, 9.428, 8.547], [3.841, 0.042, 4.772], [2.447, 4.558, 7.519], [6.442, 10.346, 1.357], [9.392, 6.748, 1.57], [3.595, 1.958, 2.029], [8.665, 7.346, 7.061], [4.026, 6.677, 8.608], [0.658, 1.111, 3.113], [5.226, 0.086, 9.885], [10.888, 4.012, 3.109], [4.558, 3.545, 4.053]], "Si": [[4.071, 9.351, 4.901], [3.905, 3.461, 2.581], [5.596, 7.024, 8.933], [3.926, 3.947, 7.197], [9.614, 9.434, 4.189]], "Sn": [[8.078, 0.539, 2.067], [2.762, 7.18, 2.763], [2.969, 6.895, 6.859], [0.972, 4.557, 1.359], [10.129, 10.761, 7.041], [2.187, 7.51, 10.261], [7.031, 3.416, 1.784], [1.631, 0.942, 1.422], [6.633, 3.601, 9.06], [7.84, 2.407, 6.271], [5.527, 5.192, 4.565], [10.774, 8.364, 1.362], [8.214, 6.679, 3.218], [10.101, 2.647, 10.163], [5.08, 0.981, 0.817], [3.336, 10.897, 9.091], [5.417, 6.19, 1.249], [0.615, 5.211, 4.612], [0.756, 5.209, 8.501], [8.817, 5.699, 10.674], [7.165, 8.387, 6.117], [1.499, 2.273, 7.13], [9.704, 10.5, 10.226], [8.821, 5.47, 6.26], [7.164, 8.767, 0.327], [6.52, 10.785, 8.321], [10.283, 2.341, 4.082]]}}, "run_times": ["r²SCAN response to a field in our DFT code, 4 runs (100 to 101 atoms): 29 to 36 s each on one H100."]}